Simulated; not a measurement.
{"formula": "ZnNbF6", "space_group": "P312", "property": "orbital make-up of the electronic states", "method": {"name": "r²SCAN, with Löwdin's projections of the states", "program": "our DFT code", "known_error": "In our tests on 61 crystals, our DFT code and VASP agreed within 0.05 eV on a centre and 1 point on a share nine times in ten, but another choice of orbitals often changes a share by 10 to 60% of itself, and typically moves a centre by 0.1 eV, or by 0.3 for an early metal's d and 0.7 for a metal's p."}, "notes": ["Our DFT code projects the states on free atoms' orbitals, made orthogonal by Löwdin's method, and our own script averages over energy, so counts and shares are approximate.", "A shell's centre is the mean energy of the middle 80% of its filled states, over all its element's atoms, and its marks are the means around their 10% and 90% points. Its count includes its share of the bonds, so a formally empty shell has one too.", "What a shell has below the lowest energy that is counted, as in the 2s bands of N, O and F, is left out, so its count can be short.", "In our tests against measurement (in arXiv:1505.05245 and arXiv:2007.11150), r²SCAN put the d states of Zn and Cd 1.6 to 3.2 eV too high.", "Energies are from the valence-band top, and states are counted down to −12 eV, or −17 for Zn 3d. A shell may have gaps between its marks, so its centre is a mean and needn't be a level. Weight in a distant band can pull a mark far out, and the centre too.", "The shares of the highest filled and the lowest empty state are means over any states that are degenerate with them. Those within 0.3 eV can differ, since a flatter band nearby can outweigh that state.", "The rest of the states lies in shells that aren't named, such as most elements' outer s, or in no orbital, as between the atoms. Most metals' empty p shells aren't projected on, so their neighbours' counts and shares take in part of that weight.", "The remaining notes are on the crystal's structure and ground state.", "r²SCAN can choose the wrong magnetic order, or give one to a crystal that really has none."], "caution": "The crystal's structure or ground state is in some doubt; see the notes after the results.", "structure": {"cell": {"a": 4.984, "c": 4.822}, "sites": [["Zn", "1a", 0, 0, 0], ["Nb", "1d", "1/3", "2/3", 0.5], ["F", "6l", 0.027, 0.3389, 0.2513]], "relaxed_in": "r²SCAN", "starting_structure": "a calculated one from the Alexandria database"}, "values": {"filled_shells": {"Zn 3d": {"electrons_per_atom": 10.0, "centre_eV": -6.77, "lower_mark_eV": -8.5, "upper_mark_eV": -4.9}, "Nb 4d": {"electrons_per_atom": 2.5, "centre_eV": -5.59, "lower_mark_eV": -9.0, "upper_mark_eV": -0.1}, "F 2p": {"electrons_per_atom": 5.6, "centre_eV": -6.7, "lower_mark_eV": -8.7, "upper_mark_eV": -5.3}}, "shares_within_0.3_eV_of_the_valence_band_top_percent": {"Nb 4d": 75, "F 2p": 19, "the rest": 5}, "shares_within_0.3_eV_of_the_conduction_band_bottom_percent": {"Nb 4d": 76, "F 2p": 18, "the rest": 5}, "shares_of_the_highest_filled_state_percent": {"Nb 4d": 75, "F 2p": 21, "the rest": 4}, "shares_of_the_lowest_empty_state_percent": {"Nb 4d": 76, "F 2p": 17, "the rest": 7}}, "ground_state": {"method": "r²SCAN", "program": "our DFT code", "energy_above_hull_meV_per_atom": 29, "magnetic_order": "antiferromagnetic", "kind_of_order_is_decided_in_this_method": false}, "notes_on_the_results": {"notes": ["The remaining notes are on the crystal's structure and ground state.", "The magnetic order is undecided, since the lowest states are too close to rank with confidence.", "The gap depends on the order: in r²SCAN and on the same k-points, another state, with a net moment of 1.0 μB per formula unit, has a gap that is 0.17 eV narrower.", "In its magnetic order, a distortion strains the crystal by up to 3.0% and shifts atoms by up to 0.07 Å, which is averaged out in the structure that is given.", "Without a U, the gap in r²SCAN of a compound with moments on an open d shell can be several times too narrow."]}, "run_times": {"this_property": ["Our DFT code, r²SCAN single point with density of states (32 atoms, 5×5×5 k-mesh, 9×9×9 k-mesh for the density of states, spin-polarised): 16 min on 16 vCPUs (Intel Xeon)."]}}